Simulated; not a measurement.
{"formula": "Au4Be3", "space_group": "I4/mmm", "property": "optical response and colour of a metal", "method": {"name": "r²SCAN", "program": "dft", "known_error": "In our tests on 21 metals, its reflectance near 633 nm missed the measured one by 4 percentage points in the median, but by 19 to 28 in copper, TiN and AuAl₂, and in an earlier test by 38 in VN."}, "notes": ["The spectrum is that of independent particles, without local fields or spin–orbit coupling. The free electrons' damping isn't calculated, but taken as 0.1 eV. The transitions between bands are smeared by 0.1 eV, and their lifetimes, which would smooth peaks and dips, are left out.", "A reflectance is a flat surface's at normal incidence, and the colour is that of its mirror reflection in daylight. They and ε are means over polarisations. The film is free-standing and has that mean ε, and the sunlight is AM1.5G. The sphere is far smaller than the wavelength, and a value for a range is a mean over photon energy.", "r²SCAN puts the filled d bands of Au too high, so any transitions from them begin too low, in a true metal by some tenths of an eV.", "The lowest plasmon is taken as the first energy at which ε₁ rises through zero with an ε₂ under 2, or under 5 if that zero is sharp."], "values": {"unscreened_plasma_energy_of_free_electrons_eV": 7.11, "least_unscreened_plasma_energy_over_polarisations_eV": 4.61, "polarisation_of_plasmon_and_onset": "across c", "lowest_plasmon_eV": null, "interband_onset_eV": null, "reflectance_percent": {"450 nm": 59, "550 nm": 74, "633 nm": 75, "650 nm": 75}, "permittivity_at_633_nm": {"ε1": -17, "ε2": 22}, "interband_ε2": {"0.5 eV": 46, "0.75 eV": 36, "1 eV": 24, "1.25 eV": 20, "1.5 eV": 20, "2 eV": 20, "3 eV": 7.6, "5 eV": 6.7}, "plasmonic_quality_−ε1/ε2_at_633_nm": 0.75, "colour_CIELAB": {"L*": 88, "a*": -2, "b*": 11, "C*": 11}, "sunlight_absorbed_by_an_opaque_piece_percent": 26, "daylight_through_a_10_nm_film_percent": 26, "width_of_hyperbolic_range_eV": 0.0, "absorption_of_a_small_sphere_in_water_um2_per_um3": {"400 to 700 nm": 22, "700 to 1350 nm": 2.7}, "mean_interband_ε2_from_800_to_2500_nm": 28}, "structure": {"cell": {"a": 2.96, "c": 21.587}, "sites": [["Au", "4e", 0, 0, 0.1666], ["Au", "4e", 0, 0, 0.4345], ["Be", "2a", 0, 0, 0], ["Be", "4e", 0, 0, 0.2782]], "relaxed_in": "r²SCAN", "starting_structure": "a calculated one from the Alexandria database"}, "ground_state": {"method": "r²SCAN", "program": "dft", "energy_above_hull_meV_per_atom": 6, "magnetic_order": "none"}, "notes_on_the_results": {"notes": ["The free electrons' plasma energy is 7.11 eV (8.1 across c and 4.6 along c). The plasmon is given for light polarised across c, where the crystal conducts best. That polarisation's ε₁ first rises through zero at 4.26 eV, but with an ε₂ of 6.7 that is too damped to count as a plasmon. That polarisation has no plasmon up to 22 eV.", "Up to 8 eV, the mean ε₂ of the transitions between bands has a local peak of 25 at 1.8 eV. For light polarised across c, the ε₂ of the transitions between bands is already over 1 at 0.3 eV, the lowest energy that is looked at, so no onset is given.", "At 633 nm, depending on the polarisation, it reflects 76% across c and 73% along c, a contrast of 2 points by the unrounded values.", "The absorption of a small sphere of it in water has no strong, clear peak between 0.5 and 5 eV, but rises to 69 μm² per μm³ by 5 eV. The sphere's plasmon needs ε₁ near −3.5 and a small ε₂.", "From 0.94 eV to 1.77 eV, ε₁ is negative for one polarisation and positive for another, and that is the widest of several such stretches. But to count as hyperbolic it has to be larger in size than ε₂ in both, and no such range is 0.05 eV wide. Within that stretch it comes nearest at 1.44 eV, where ε is −31 + 16i across c and 18 + 30i along c."]}, "run_times": {"this_property": ["r²SCAN single point with independent-particle optics (7 atoms, 675 k-points, 74 bands, k·p interpolation between the k-points): 50 s on 4 vCPUs (Intel Xeon)."]}}